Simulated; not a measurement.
{"material": "amorphous Mg₂P₂O₇ on Si", "family": "amorphous insulators on silicon, germanium and other cubic channels", "design": {"channel": "Si", "host": "P", "guest": "Mg", "share": 0.5, "nitrogen": 0}, "what": "one periodic stack of amorphous Mg₂P₂O₇ and Si(001), with two interfaces", "formula": "Mg24O100P24Si88", "method": "A stack is periodic, with two abrupt interfaces on Si(001), and has no native oxide, interlayer, hydrogen or fixed charge. The insulator has just enough extra anions to take the electrons of the faces' cut bonds. The insulator was melted and quenched between the faces by the learned potential PET-MAD, with every mass set to 25 u, under restraints that keep the channel whole, its back bonds free of anions, the anions apart and the film unpolarised. Then r²SCAN relaxed it for up to about eight steps at one k-point, with the channel's inner planes held, and lined up the two sides by the potentials at their atoms. The insulator's edges are medians over 6 cells of the glass alone, which PET-MAD quenched and r²SCAN relaxed. They are from PBE0 with 1/ε∞ of exact exchange, in one snapshot of PET-MAD's zero-point and 300 K vibrations. The channel's edges are HSE06's at r²SCAN's lattice, with the valence edge raised as spin–orbit coupling raises r²SCAN's. The code is our DFT code, but for the channel's lattice and spin–orbit shift and the glass's ε∞, which are VASP's.", "check_against_measurements": {"summary": "This method failed its check, against internal photoemission from one group on 12 channels and photoemission from seven groups on silicon. Between channels, a change in the insulator's conduction edge over the channel's valence edge was 0.68 eV off (root mean square), where 0.5 was allowed and predicting no change gives 0.70. A change of insulator was 0.69 eV off for electrons, against 0.64, and 0.87 for holes, against 0.92. Without silica, both were about twice as far off as predicting no change. Against internal photoemission, the conduction edges of insulators other than silica lay 0.5 eV too low on silicon, on average, and 0.5 eV too high on germanium. Barriers for holes were 0.7 eV too high on average, and Al₂O₃'s and HfO₂'s on silicon 0.9 to 2.3 eV too high. Nine of the alloy channels weren't compared, SiGe among them. The channel's gap, which the barrier for electrons subtracts, is unchecked, as are the density, the permittivity and the bonds.", "properties": {}}, "caveats": ["The potential feels no long-range field, and it sets where the ions near the interface end up, and so the interface's dipole. Melting eight pairs again in r²SCAN moved their mean barriers by up to 0.7 eV, and the standard errors leave that out.", "A stack has a gap if r²SCAN gives it over 0.3 eV at its one k-point. The others are averaged in, and the mean is unsound if they are the majority.", "By our own rule, a cell is partly crystallised if its cations' strongest Bragg peak is over half a perfect crystal's. Glassy ones have 0.15 to 0.4 of it, and some lie between.", "The hybrid's gaps of these glasses can miss those of real films by about 2 eV either way. Silica's is 9.9 eV against a measured 8.9 (Afanas'ev and Stesmans, 2000)."], "against_photoemission": "This very pair wasn't compared. In the check's MgO on Si, the insulator's conduction edge over the channel's valence edge is 0.80 eV below one group's measured value, and the barrier for holes is 0.31 eV above what follows from that group's gap of the insulator. This design may miss by another amount.", "this_stack": {"electron_barrier_ev": 3.424, "hole_barrier_ev": 4.352, "r2scan_gap_at_one_k_point_ev": 1.206}, "mean_of_all_stacks": {"electron_barrier_ev": null, "hole_barrier_ev": null, "percent_with_a_gap": 30.0}, "partly_crystallised": false, "strongest_bragg_peak_of_the_cations": 0.218, "mean_atom_of_the_channel_faces": {"bonds_to_insulator_anions": 2.125, "bonds_to_insulator_cations": 0.062, "bonds_along_the_face": 0.0, "share_with_under_four_bonds": 0.0}, "largest_force_left_ev_angstrom": 0.413, "quench_ps": 13.8, "structure_from_learned_potential": {"lattice_angstrom": [[10.88, 0.0, 0.0], [0.0, 10.88, 0.0], [0.0, 0.0, 33.617]], "sites_fractional": [["Si", 0.9784, 0.9671, 0.4067], ["Si", 0.2826, 0.2681, 0.3992], ["Si", 0.0227, 0.5212, 0.4012], ["Si", 0.2316, 0.7249, 0.4086], ["Si", 0.5209, 0.0426, 0.4017], ["Si", 0.7368, 0.238, 0.4041], ["Si", 0.4787, 0.4873, 0.4027], ["Si", 0.7541, 0.7735, 0.4084], ["Si", 0.1301, 0.3764, 0.3635], ["Si", 0.3833, 0.1331, 0.3576], ["Si", 0.1286, 0.8702, 0.3669], ["Si", 0.3703, 0.6278, 0.3641], ["Si", 0.6289, 0.3817, 0.3645], ["Si", 0.8808, 0.124, 0.3673], ["Si", 0.6212, 0.8816, 0.3662], ["Si", 0.8696, 0.6317, 0.3666], ["Si", 0.0017, 0.2491, 0.325], ["Si", 0.2489, 0.9986, 0.3245], ["Si", 0.9995, 0.7511, 0.3247], ["Si", 0.2524, 0.501, 0.3226], ["Si", 0.5093, 0.2591, 0.3211], ["Si", 0.7512, 0.002, 0.3249], ["Si", 0.4996, 0.753, 0.3251], ["Si", 0.7537, 0.5045, 0.3243], ["Si", 0.125, 0.125, 0.2832], ["Si", 0.375, 0.375, 0.2832], ["Si", 0.125, 0.625, 0.2832], ["Si", 0.375, 0.875, 0.2832], ["Si", 0.625, 0.125, 0.2832], ["Si", 0.875, 0.375, 0.2832], ["Si", 0.625, 0.625, 0.2832], ["Si", 0.875, 0.875, 0.2832], ["Si", 0.0, 0.0, 0.2427], ["Si", 0.25, 0.25, 0.2427], ["Si", 0.0, 0.5, 0.2427], ["Si", 0.25, 0.75, 0.2427], ["Si", 0.5, 0.0, 0.2427], ["Si", 0.75, 0.25, 0.2427], ["Si", 0.5, 0.5, 0.2427], ["Si", 0.75, 0.75, 0.2427], ["Si", 0.125, 0.375, 0.2023], ["Si", 0.375, 0.125, 0.2023], ["Si", 0.125, 0.875, 0.2023], ["Si", 0.375, 0.625, 0.2023], ["Si", 0.625, 0.375, 0.2023], ["Si", 0.875, 0.125, 0.2023], ["Si", 0.625, 0.875, 0.2023], ["Si", 0.875, 0.625, 0.2023], ["Si", 0.0, 0.25, 0.1618], ["Si", 0.25, 0.0, 0.1618], ["Si", 0.0, 0.75, 0.1618], ["Si", 0.25, 0.5, 0.1618], ["Si", 0.5, 0.25, 0.1618], ["Si", 0.75, 0.0, 0.1618], ["Si", 0.5, 0.75, 0.1618], ["Si", 0.75, 0.5, 0.1618], ["Si", 0.125, 0.125, 0.1214], ["Si", 0.375, 0.375, 0.1214], ["Si", 0.125, 0.625, 0.1214], ["Si", 0.375, 0.875, 0.1214], ["Si", 0.625, 0.125, 0.1214], ["Si", 0.875, 0.375, 0.1214], ["Si", 0.625, 0.625, 0.1214], ["Si", 0.875, 0.875, 0.1214], ["Si", 0.0015, 0.997, 0.0835], ["Si", 0.2492, 0.2546, 0.0805], ["Si", 0.9964, 0.5014, 0.0774], ["Si", 0.2494, 0.7487, 0.082], ["Si", 0.5024, 0.0056, 0.0788], ["Si", 0.7468, 0.2555, 0.0811], ["Si", 0.501, 0.5054, 0.0795], ["Si", 0.7399, 0.7556, 0.0776], ["Si", 0.1295, 0.3747, 0.0362], ["Si", 0.3875, 0.1454, 0.0403], ["Si", 0.1132, 0.8623, 0.0449], ["Si", 0.3772, 0.6397, 0.0396], ["Si", 0.632, 0.3863, 0.039], ["Si", 0.886, 0.1319, 0.0459], ["Si", 0.6187, 0.8917, 0.0318], ["Si", 0.8582, 0.6227, 0.0373], ["Si", 0.048, 0.1961, 0.0041], ["Si", 0.2881, 0.0449, 0.9889], ["Si", 0.9653, 0.7833, 0.0033], ["Si", 0.2737, 0.4957, 0.0003], ["Si", 0.4844, 0.2925, 0.9965], ["Si", 0.7862, 0.0122, 0.9994], ["Si", 0.4492, 0.7975, 0.9938], ["Si", 0.7533, 0.4795, 0.9831], ["O", 0.7936, 0.3275, 0.9769], ["O", 0.226, 0.0516, 0.679], ["Mg", 0.7182, 0.2937, 0.8604], ["O", 0.533, 0.9818, 0.8278], ["Mg", 0.4856, 0.5563, 0.9327], ["O", 0.6115, 0.6642, 0.7248], ["O", 0.4215, 0.831, 0.5405], ["O", 0.8861, 0.9048, 0.9901], ["O", 0.6066, 0.9578, 0.5607], ["O", 0.008, 0.7762, 0.6487], ["O", 0.1481, 0.7561, 0.798], ["O", 0.4355, 0.0272, 0.4427], ["Mg", 0.1362, 0.9425, 0.7866], ["O", 0.7516, 0.1424, 0.6322], ["O", 0.0416, 0.7937, 0.5756], ["O", 0.1057, 0.1203, 0.74], ["O", 0.7769, 0.7378, 0.9424], ["O", 0.5632, 0.4632, 0.519], ["P", 0.0247, 0.9705, 0.4996], ["O", 0.341, 0.4812, 0.9035], ["P", 0.8902, 0.6643, 0.9352], ["O", 0.1654, 0.4327, 0.6408], ["O", 0.6536, 0.2838, 0.5556], ["O", 0.4369, 0.7223, 0.6685], ["O", 0.7852, 0.3124, 0.8057], ["O", 0.4592, 0.9504, 0.6477], ["Mg", 0.4316, 0.5992, 0.7153], ["Mg", 0.0023, 0.7678, 0.7061], ["O", 0.9588, 0.4408, 0.6759], ["O", 0.3174, 0.1109, 0.9464], ["P", 0.4695, 0.3109, 0.7604], ["P", 0.0116, 0.7738, 0.5317], ["O", 0.5552, 0.4678, 0.5934], ["O", 0.9628, 0.8583, 0.8431], ["P", 0.937, 0.8153, 0.6127], ["O", 0.5968, 0.1166, 0.6908], ["O", 0.8689, 0.5276, 0.9506], ["Mg", 0.4708, 0.384, 0.4781], ["O", 0.4256, 0.277, 0.803], ["Mg", 0.3999, 0.0974, 0.83], ["O", 0.0794, 0.626, 0.7391], ["O", 0.8678, 0.8719, 0.4151], ["O", 0.911, 0.95, 0.6084], ["Mg", 0.9411, 0.4603, 0.8875], ["P", 0.5493, 0.8314, 0.558], ["O", 0.0118, 0.257, 0.6337], ["O", 0.9865, 0.2177, 0.959], ["Mg", 0.3141, 0.8576, 0.4966], ["O", 0.9169, 0.8729, 0.5135], ["O", 0.6701, 0.9044, 0.8835], ["Mg", 0.9213, 0.1008, 0.7424], ["Mg", 0.922, 0.489, 0.5482], ["O", 0.0006, 0.7185, 0.96], ["P", 0.6973, 0.7011, 0.6906], ["O", 0.3321, 0.2741, 0.6534], ["O", 0.2818, 0.0332, 0.4955], ["Mg", 0.6252, 0.7716, 0.9149], ["P", 0.8484, 0.2313, 0.948], ["O", 0.769, 0.4781, 0.8683], ["O", 0.794, 0.2907, 0.4467], ["O", 0.294, 0.777, 0.4472], ["P", 0.4524, 0.1211, 0.9234], ["O", 0.2035, 0.37, 0.7105], ["O", 0.4869, 0.7375, 0.9518], ["O", 0.9343, 0.6485, 0.8933], ["O", 0.381, 0.3717, 0.417], ["O", 0.0276, 0.9893, 0.4543], ["O", 0.8266, 0.7647, 0.7906], ["Mg", 0.9273, 0.1014, 0.6367], ["O", 0.0341, 0.0783, 0.5245], ["O", 0.5624, 0.4048, 0.8618], ["P", 0.0233, 0.3941, 0.6367], ["O", 0.1073, 0.445, 0.9126], ["P", 0.2695, 0.3858, 0.6715], ["P", 0.1312, 0.437, 0.8137], ["Mg", 0.2326, 0.2105, 0.7706], ["Mg", 0.0592, 0.7033, 0.8534], ["Mg", 0.7774, 0.4442, 0.6852], ["O", 0.9795, 0.4649, 0.6011], ["O", 0.25, 0.065, 0.8037], ["O", 0.8284, 0.2469, 0.7347], ["Mg", 0.639, 0.1224, 0.5805], ["O", 0.3704, 0.4846, 0.6706], ["O", 0.7824, 0.1063, 0.9577], ["O", 0.1921, 0.6523, 0.8901], ["O", 0.5197, 0.5271, 0.4465], ["O", 0.2319, 0.5726, 0.9602], ["O", 0.0818, 0.3588, 0.779], ["O", 0.5871, 0.6193, 0.8869], ["Mg", 0.4028, 0.1102, 0.6783], ["O", 0.9859, 0.0357, 0.6875], ["O", 0.7778, 0.5122, 0.4682], ["O", 0.3835, 0.4018, 0.9851], ["O", 0.8444, 0.2737, 0.9055], ["O", 0.141, 0.0785, 0.9951], ["O", 0.7665, 0.4586, 0.7456], ["O", 0.6137, 0.2786, 0.7572], ["Mg", 0.4888, 0.3747, 0.6375], ["Mg", 0.7254, 0.631, 0.7719], ["O", 0.5355, 0.1941, 0.624], ["Mg", 0.6381, 0.6158, 0.4857], ["O", 0.1203, 0.8501, 0.5089], ["O", 0.5158, 0.2315, 0.9528], ["O", 0.7627, 0.97, 0.819], ["P", 0.6401, 0.1908, 0.6563], ["O", 0.6293, 0.1388, 0.4162], ["O", 0.0311, 0.5101, 0.8347], ["P", 0.3499, 0.1164, 0.4682], ["O", 0.701, 0.5962, 0.6593], ["O", 0.4098, 0.1884, 0.884], ["O", 0.6453, 0.8204, 0.6688], ["O", 0.8338, 0.733, 0.5994], ["O", 0.1232, 0.6209, 0.4181], ["P", 0.5059, 0.8233, 0.6493], ["O", 0.7482, 0.5, 0.5604], ["O", 0.1233, 0.8957, 0.725], ["O", 0.627, 0.5099, 0.9628], ["O", 0.989, 0.645, 0.5202], ["O", 0.3359, 0.9012, 0.9876], ["O", 0.6716, 0.1276, 0.8634], ["O", 0.6336, 0.5747, 0.8156], ["O", 0.3036, 0.6879, 0.7448], ["O", 0.4259, 0.2169, 0.4866], ["O", 0.9714, 0.4315, 0.437], ["O", 0.6848, 0.7403, 0.4475], ["P", 0.2121, 0.5359, 0.9139], ["O", 0.5426, 0.7759, 0.6045], ["P", 0.6521, 0.9964, 0.8508], ["P", 0.751, 0.3256, 0.7631], ["O", 0.4572, 0.4438, 0.7492], ["O", 0.2164, 0.3604, 0.8382], ["O", 0.6551, 0.3312, 0.6658], ["Mg", 0.3865, 0.3574, 0.8606], ["Mg", 0.6837, 0.6357, 0.5968], ["P", 0.8623, 0.4047, 0.4669], ["P", 0.6397, 0.5248, 0.8573], ["P", 0.8742, 0.8817, 0.8093], ["Mg", 0.0518, 0.4448, 0.728], ["O", 0.8233, 0.7252, 0.7076], ["O", 0.2533, 0.1789, 0.4388], ["O", 0.3982, 0.2198, 0.7341], ["O", 0.6279, 0.7278, 0.5404], ["P", 0.6299, 0.4206, 0.5573], ["O", 0.9448, 0.9623, 0.7783], ["O", 0.2181, 0.5383, 0.7924], ["P", 0.119, 0.0249, 0.7053], ["P", 0.1896, 0.6599, 0.7675], ["O", 0.9185, 0.3671, 0.5056]]}, "structure_after_r2scan": {"lattice_angstrom": [[10.88, 0.0, 0.0], [0.0, 10.88, 0.0], [0.0, 0.0, 33.617]], "sites_fractional": [["Si", 0.9741, 0.9597, 0.4069], ["Si", 0.2806, 0.2613, 0.3987], ["Si", 0.0222, 0.5165, 0.4009], ["Si", 0.2303, 0.7174, 0.408], ["Si", 0.5197, 0.039, 0.4012], ["Si", 0.7345, 0.2315, 0.4037], ["Si", 0.4772, 0.4798, 0.4023], ["Si", 0.7525, 0.7669, 0.4084], ["Si", 0.1287, 0.372, 0.3634], ["Si", 0.3826, 0.1288, 0.3571], ["Si", 0.1274, 0.8666, 0.3677], ["Si", 0.37, 0.6224, 0.3642], ["Si", 0.6288, 0.3776, 0.3645], ["Si", 0.8795, 0.1187, 0.3675], ["Si", 0.6204, 0.8772, 0.3666], ["Si", 0.8693, 0.6278, 0.3669], ["Si", 0.9993, 0.2463, 0.3247], ["Si", 0.2463, 0.9956, 0.3243], ["Si", 0.998, 0.749, 0.3248], ["Si", 0.2508, 0.4981, 0.3225], ["Si", 0.5078, 0.2572, 0.321], ["Si", 0.7489, 0.9991, 0.3248], ["Si", 0.4982, 0.7506, 0.3249], ["Si", 0.7529, 0.5026, 0.3241], ["Si", 0.125, 0.125, 0.2832], ["Si", 0.375, 0.375, 0.2832], ["Si", 0.125, 0.625, 0.2832], ["Si", 0.375, 0.875, 0.2832], ["Si", 0.625, 0.125, 0.2832], ["Si", 0.875, 0.375, 0.2832], ["Si", 0.625, 0.625, 0.2832], ["Si", 0.875, 0.875, 0.2832], ["Si", 0.0, 0.0, 0.2427], ["Si", 0.25, 0.25, 0.2427], ["Si", 0.0, 0.5, 0.2427], ["Si", 0.25, 0.75, 0.2427], ["Si", 0.5, 0.0, 0.2427], ["Si", 0.75, 0.25, 0.2427], ["Si", 0.5, 0.5, 0.2427], ["Si", 0.75, 0.75, 0.2427], ["Si", 0.125, 0.375, 0.2023], ["Si", 0.375, 0.125, 0.2023], ["Si", 0.125, 0.875, 0.2023], ["Si", 0.375, 0.625, 0.2023], ["Si", 0.625, 0.375, 0.2023], ["Si", 0.875, 0.125, 0.2023], ["Si", 0.625, 0.875, 0.2023], ["Si", 0.875, 0.625, 0.2023], ["Si", 0.0, 0.25, 0.1618], ["Si", 0.25, 0.0, 0.1618], ["Si", 0.0, 0.75, 0.1618], ["Si", 0.25, 0.5, 0.1618], ["Si", 0.5, 0.25, 0.1618], ["Si", 0.75, 0.0, 0.1618], ["Si", 0.5, 0.75, 0.1618], ["Si", 0.75, 0.5, 0.1618], ["Si", 0.125, 0.125, 0.1214], ["Si", 0.375, 0.375, 0.1214], ["Si", 0.125, 0.625, 0.1214], ["Si", 0.375, 0.875, 0.1214], ["Si", 0.625, 0.125, 0.1214], ["Si", 0.875, 0.375, 0.1214], ["Si", 0.625, 0.625, 0.1214], ["Si", 0.875, 0.875, 0.1214], ["Si", 0.999, 0.9962, 0.0835], ["Si", 0.2512, 0.2502, 0.0806], ["Si", 0.0057, 0.4924, 0.0789], ["Si", 0.2529, 0.7431, 0.0824], ["Si", 0.5047, 0.0021, 0.0786], ["Si", 0.749, 0.253, 0.0804], ["Si", 0.5031, 0.5024, 0.079], ["Si", 0.7396, 0.7608, 0.0793], ["Si", 0.1256, 0.3603, 0.0355], ["Si", 0.3874, 0.1389, 0.0407], ["Si", 0.0787, 0.8218, 0.0523], ["Si", 0.372, 0.6276, 0.0396], ["Si", 0.6342, 0.3817, 0.0376], ["Si", 0.8774, 0.1208, 0.0442], ["Si", 0.6154, 0.8812, 0.0308], ["Si", 0.9147, 0.6704, 0.052], ["Si", 0.0431, 0.1779, 0.0041], ["Si", 0.2859, 0.029, 0.9922], ["Si", 0.9707, 0.7794, 0.9965], ["Si", 0.2683, 0.4814, 0.0004], ["Si", 0.4822, 0.2816, 0.9962], ["Si", 0.7808, 0.9958, 0.9975], ["Si", 0.4451, 0.7798, 0.9945], ["Si", 0.7307, 0.4377, 0.9781], ["O", 0.788, 0.2954, 0.973], ["O", 0.2154, 0.0149, 0.678], ["Mg", 0.7042, 0.2606, 0.8596], ["O", 0.5268, 0.9633, 0.8239], ["Mg", 0.4662, 0.5299, 0.9314], ["O", 0.6041, 0.6252, 0.7231], ["O", 0.4147, 0.8025, 0.54], ["O", 0.8844, 0.8953, 0.9854], ["O", 0.6018, 0.9252, 0.5604], ["O", 0.0031, 0.7354, 0.6456], ["O", 0.1351, 0.7155, 0.7964], ["O", 0.4328, 0.0182, 0.4418], ["Mg", 0.128, 0.9026, 0.7842], ["O", 0.7423, 0.1073, 0.6309], ["O", 0.0392, 0.7715, 0.5733], ["O", 0.0912, 0.0761, 0.7389], ["O", 0.762, 0.7144, 0.9417], ["O", 0.5625, 0.4361, 0.5174], ["P", 0.0221, 0.9547, 0.4993], ["O", 0.3232, 0.4515, 0.9028], ["P", 0.8737, 0.6374, 0.9363], ["O", 0.1562, 0.3915, 0.64], ["O", 0.6502, 0.2529, 0.5536], ["O", 0.4288, 0.6826, 0.6666], ["O", 0.7715, 0.2799, 0.8053], ["O", 0.4467, 0.9111, 0.647], ["Mg", 0.4219, 0.5605, 0.7134], ["Mg", 0.9957, 0.7259, 0.7028], ["O", 0.9485, 0.3986, 0.6744], ["O", 0.3116, 0.0905, 0.9486], ["P", 0.4581, 0.2737, 0.7599], ["P", 0.0117, 0.7533, 0.5288], ["O", 0.549, 0.4338, 0.5916], ["O", 0.9452, 0.8179, 0.8426], ["P", 0.9324, 0.7757, 0.6096], ["O", 0.5832, 0.081, 0.6882], ["O", 0.8559, 0.5136, 0.961], ["Mg", 0.4673, 0.3678, 0.4755], ["O", 0.4142, 0.2451, 0.8028], ["Mg", 0.3862, 0.0672, 0.8293], ["O", 0.0696, 0.5838, 0.7376], ["O", 0.8649, 0.8653, 0.4179], ["O", 0.8935, 0.9078, 0.6081], ["Mg", 0.9289, 0.4218, 0.8844], ["P", 0.543, 0.8004, 0.5568], ["O", 0.0027, 0.2172, 0.6317], ["O", 0.9849, 0.1898, 0.9578], ["Mg", 0.3115, 0.8444, 0.4959], ["O", 0.9159, 0.8514, 0.5109], ["O", 0.6547, 0.8653, 0.878], ["Mg", 0.9066, 0.0525, 0.7405], ["Mg", 0.9178, 0.4711, 0.5476], ["O", 0.9899, 0.702, 0.9551], ["P", 0.6897, 0.6658, 0.6892], ["O", 0.3233, 0.2335, 0.6525], ["O", 0.2768, 0.0192, 0.4939], ["Mg", 0.611, 0.7417, 0.9129], ["P", 0.8484, 0.2016, 0.9447], ["O", 0.752, 0.4451, 0.8688], ["O", 0.7945, 0.2825, 0.446], ["O", 0.2956, 0.7643, 0.4469], ["P", 0.4444, 0.0992, 0.9249], ["O", 0.1931, 0.3278, 0.7095], ["O", 0.4783, 0.7135, 0.9527], ["O", 0.9138, 0.6041, 0.8949], ["O", 0.3797, 0.3635, 0.4173], ["O", 0.0258, 0.9836, 0.4549], ["O", 0.8081, 0.7218, 0.7911], ["Mg", 0.9171, 0.0619, 0.6342], ["O", 0.0264, 0.0553, 0.5273], ["O", 0.5466, 0.3705, 0.8629], ["P", 0.0141, 0.3541, 0.6349], ["O", 0.0904, 0.4174, 0.9143], ["P", 0.2599, 0.3446, 0.6705], ["P", 0.1183, 0.3982, 0.8128], ["Mg", 0.2188, 0.1701, 0.7674], ["Mg", 0.0386, 0.6643, 0.8524], ["Mg", 0.7658, 0.4077, 0.6825], ["O", 0.973, 0.4276, 0.5999], ["O", 0.2382, 0.0282, 0.8022], ["O", 0.8168, 0.2016, 0.7357], ["Mg", 0.6321, 0.0919, 0.5773], ["O", 0.3599, 0.444, 0.6696], ["O", 0.7785, 0.0796, 0.954], ["O", 0.1734, 0.6216, 0.889], ["O", 0.5177, 0.5169, 0.4466], ["O", 0.2215, 0.5506, 0.9593], ["O", 0.0715, 0.3182, 0.7783], ["O", 0.5683, 0.5895, 0.885], ["Mg", 0.3923, 0.0701, 0.676], ["O", 0.9751, 0.9942, 0.6851], ["O", 0.7806, 0.5012, 0.47], ["O", 0.3831, 0.3936, 0.985], ["O", 0.8468, 0.2453, 0.9024], ["O", 0.1385, 0.0609, 0.9992], ["O", 0.7555, 0.4167, 0.7434], ["O", 0.6017, 0.2386, 0.7568], ["Mg", 0.4773, 0.3374, 0.6339], ["Mg", 0.7096, 0.5877, 0.7711], ["O", 0.5264, 0.158, 0.6209], ["Mg", 0.6362, 0.5999, 0.4839], ["O", 0.12, 0.8333, 0.5077], ["O", 0.5068, 0.2137, 0.9528], ["O", 0.7544, 0.9365, 0.8154], ["P", 0.6287, 0.1547, 0.6538], ["O", 0.6256, 0.1355, 0.4175], ["O", 0.0163, 0.4723, 0.833], ["P", 0.3447, 0.1049, 0.4672], ["O", 0.6952, 0.5628, 0.6575], ["O", 0.3997, 0.1589, 0.8847], ["O", 0.6347, 0.7851, 0.6682], ["O", 0.8365, 0.6871, 0.5946], ["O", 0.1212, 0.6151, 0.4191], ["P", 0.4969, 0.7853, 0.6479], ["O", 0.7443, 0.4676, 0.5606], ["O", 0.1146, 0.8545, 0.7223], ["O", 0.6138, 0.4642, 0.9528], ["O", 0.9923, 0.6236, 0.518], ["O", 0.332, 0.8844, 0.9909], ["O", 0.6737, 0.0908, 0.8638], ["O", 0.6164, 0.5342, 0.8147], ["O", 0.2939, 0.6463, 0.7442], ["O", 0.4189, 0.2038, 0.4871], ["O", 0.9718, 0.4248, 0.4365], ["O", 0.6828, 0.7281, 0.4471], ["P", 0.1957, 0.5077, 0.9136], ["O", 0.5367, 0.7417, 0.6033], ["P", 0.6449, 0.9652, 0.8475], ["P", 0.7392, 0.2853, 0.7622], ["O", 0.4479, 0.4058, 0.7476], ["O", 0.2, 0.3245, 0.8392], ["O", 0.6427, 0.2947, 0.664], ["Mg", 0.3712, 0.326, 0.8603], ["Mg", 0.6774, 0.6024, 0.5951], ["P", 0.8648, 0.3939, 0.4664], ["P", 0.6225, 0.4906, 0.8571], ["P", 0.8605, 0.8396, 0.8075], ["Mg", 0.0397, 0.4018, 0.7266], ["O", 0.8152, 0.6937, 0.706], ["O", 0.2497, 0.1699, 0.4379], ["O", 0.3864, 0.1809, 0.7344], ["O", 0.6214, 0.6974, 0.5392], ["P", 0.6262, 0.3895, 0.5554], ["O", 0.9355, 0.9119, 0.7756], ["O", 0.2063, 0.4985, 0.7919], ["P", 0.1075, 0.9843, 0.7033], ["P", 0.1785, 0.619, 0.7663], ["O", 0.9228, 0.3518, 0.5044]]}, "definitions": "The barrier for holes is the channel's valence edge less the insulator's, and that for electrons is the insulator's conduction edge less the channel's. By our own rule, the glass's valence edge passes over one filled level for every 20 anions, which in oxides usually puts it 0.2 to 0.7 eV under the highest, and with nitrogen can put it further. Its conduction edge passes over up to as many empty levels that are spread over fewer than ten atoms.", "notes_on_the_results": {"why_null": "Most of this design's stacks have no gap, so charge can cross their interfaces and pin the line-up. The mean barriers are left null, as are those of each stack with no gap."}, "run_times": ["r²SCAN and HSE06 on the channel's crystal in our DFT code (8 atoms): 26 s on 16 vCPUs (Intel Xeon).", "melt, quench and vibrations of the glass with PET-MAD, 6 runs (121 atoms): 3,923 to 8,839 s each on 4 vCPUs (AMD EPYC).", "r²SCAN relaxation of the glass in our DFT code, 6 runs (121 atoms): 111 to 966 s each on 16 vCPUs (AMD EPYC, Intel Xeon).", "levels of the glass in our DFT code, once with HSE06 and twice with dielectric-dependent PBE0, 6 runs (121 atoms): 343 to 695 s each on 16 vCPUs (AMD EPYC, Intel Xeon).", "melt and quench of the insulator on the channel with PET-MAD, 10 runs (236 atoms): 563 to 3,127 s each on 16 vCPUs (AMD EPYC, Intel Xeon).", "r²SCAN relaxation of the stack in our DFT code, 10 runs (236 atoms): 130 to 416 s each on 16 vCPUs (AMD EPYC, Intel Xeon)."]}